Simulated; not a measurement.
{"formula": "CdO2", "space_group": "Pa-3", "property": "elastic stiffness", "method": {"name": "r²SCAN, from the stresses under strains of about 1% with the atoms relaxed, at 0 K", "program": "dft", "known_error": "In our tests of r²SCAN on semiconductors and insulators without moments, the bulk modulus was typically 6% from the measured one (167 crystals), and the shear modulus 4%, mostly too high (57)."}, "notes": ["The constants are the independent ones, in Voigt's notation.", "The first three moduli are a polycrystal's, as Hill's means of Reuss's and Voigt's bounds, and they give the sound speeds and the Debye temperature. The hydrostatic bulk modulus is a single crystal's, in the limit of zero pressure. The minimum conductivity is Cahill's estimate of what vibrations alone would carry in the same solid fully disordered, at high temperature, and isn't the crystal's.", "An elastically stable crystal can still have unstable vibrations.", "The remaining notes are on the crystal's structure and ground state.", "The gap of an oxide of Zn, Cd, In or tetravalent Sn in r²SCAN is often half the real one."], "structure": {"cell": {"a": 5.314}, "sites": [["Cd", "4a", 0, 0, 0], ["O", "8c", 0.4193, 0.4193, 0.4193]], "relaxed_in": "r²SCAN", "starting_structure": "a calculated one from the Materials Project"}, "values": {"bulk_modulus_GPa": 126, "shear_modulus_GPa": 39.4, "young_modulus_GPa": 107, "poisson_ratio": 0.36, "elastically_stable": true, "elastic_constants_GPa": {"C11": 188, "C12": 95.6, "C44": 35.3}, "density_g_per_cm3": 6.39, "hydrostatic_bulk_modulus_GPa": 126, "bulk_modulus_bounds_GPa": [126, 126], "shear_modulus_bounds_GPa": [39.1, 39.7], "universal_anisotropy_index": 0.08, "bulk_over_shear_modulus": 3.21, "young_moduli_along_x_y_z_GPa": [124, 124, 124], "linear_compressibilities_along_x_y_z_per_TPa": [2.64, 2.64, 2.64], "longitudinal_sound_speed_km_per_s": 5.29, "transverse_sound_speed_km_per_s": 2.48, "mean_sound_speed_km_per_s": 2.79, "debye_temperature_K": 358, "minimum_lattice_thermal_conductivity_W_per_m_K": 1.1}, "ground_state": {"method": "r²SCAN", "program": "dft", "energy_above_hull_meV_per_atom": 177, "magnetic_order": "none"}, "run_times": {"this_property": ["r²SCAN relaxation in a fixed cell for the elastic constants, 2 runs (12 atoms, 128 k-points, 3 steps): 23 to 28 s each on 4 vCPUs (Intel Xeon Platinum 8488C)."]}}